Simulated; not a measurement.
{"formula": "FeON", "space_group": "I4/mmm", "property": "magnetocrystalline anisotropy and orbital moments", "method": {"name": "r²SCAN with spin–orbit coupling, in the projected form, by second variation", "program": "dft", "known_error": "On insulators with first-row d³ or high-spin d⁵ ions in our tests, it missed the measured anisotropy by up to 0.35 meV per magnetic atom. On eight of those in the DFT code, second variation missed by up to 0.13 meV, which was half of that crystal's measured value, and gave the wrong sign for one with a tiny anisotropy. r²SCAN has no unique form for spins that can tilt. On 60 random magnets with small cells, in the DFT code but with older PAW data and coarser k-meshes, the spin–orbit part in its multicollinear form, which we trust less, differed from the projected form's by a median of 21%, and had the other sign for 6. In the projected form, second variation came within 10% of self-consistent runs for 56 of the 58 of those that had both."}, "notes": ["In the calculated order, spins are opposed in half of the Fe–Fe pairs at 2.93 Å and in half at 3.22 Å. The real crystal's pattern can be another.", "The anisotropy is for 0 K, and includes the dipolar energy. We haven't tested the orbital moments against measurements.", "The remaining notes are on the crystal's structure and ground state.", "r²SCAN can choose the wrong magnetic order, or give one to a crystal that really has none."], "caution": "The crystal's structure or ground state is in some doubt; see the notes after the results.", "values": {"anisotropy_constant_MJ_per_m3": 0.42, "anisotropy_energy_meV_per_magnetic_atom": 0.083, "easy_axis": "b", "hard_axis": "[1 0 −2]", "direction_is_clear_of_the_known_error": false, "orbital_moments_μB": {"spins along b": {"Fe": 0.031}, "spins along [1 0 0.02]": {"Fe": 0.033}}}, "structure": {"cell": {"a": 2.929, "c": 14.755}, "sites": [["Fe", "4e", 0, 0, 0.1663], ["O", "4e", 0, 0, 0.3119], ["N", "4e", 0, 0, 0.0387]], "relaxed_in": "r²SCAN", "starting_structure": "a calculated one from the Alexandria database"}, "ground_state": {"method": "r²SCAN", "program": "dft", "energy_above_hull_meV_per_atom": 151, "magnetic_order": "antiferromagnetic"}, "notes_on_the_results": {"notes": ["Spin–orbit coupling is added to the collinear state by second variation. In r²SCAN the spin moments within atomic spheres are Fe ±3.41, O ±0.05, N ±0.07 μB. Without spin–orbit coupling, and on a rough k-mesh, the gap is about 0.4 eV.", "The easiest direction comes out as b. Spins along [1 0 0.02] cost 0.083 meV per magnetic atom more, and along [1 0 −2], the hardest, 0.406. The barrier between the first two is K = 0.42 MJ/m³, to within about 0.01 from the k-points and their smearing. In our tests on insulators semilocal functionals have missed by as much as this K, so which direction is easiest is in some doubt. The order has less symmetry than the crystal, and this is for the domain whose spins are reversed by the shortest step along a and kept by that along b.", "In meV per magnetic atom, the energy along [1 0 0.02] less that along b is made of −0.069 from spin–orbit coupling in second variation and +0.152 from the dipolar fields between the atoms (without a sample's shape). Half the change in each element's spin–orbit energy is Fe −0.072, O +0.003, N +0.001. That splits what two elements cause together equally between them, and would add up to the first part if second order were exact.", "Orbital moments are means over a site's atoms, projected on orthogonalised (Löwdin) atomic orbitals, in second variation, and positive where parallel to the atom's spin.", "The dipolar part is summed over the spin density of the run without spin–orbit coupling. It leaves out each atom's field on itself, taking an atom to be all the points that lie nearest to it. With touching spheres as the atoms, it would be +0.150 meV per magnetic atom, in place of +0.152.", "In its projected form, r²SCAN sees the spin density only along the direction that is being tested, so a tilt of the spins away from that direction has no exchange field.", "The finest k-mesh has 1,080 points, with a smearing of 0.05 eV. The directions are compared by their free energies at that smearing. The PAW data and the cutoff, of 594 eV, are the defaults of the DFT code.", "The remaining notes are on the crystal's structure and ground state.", "The crystal's relaxation began in space group Fmmm with 6 atoms in the primitive cell, and ended within 0.03 Å of the higher symmetry of space group I4/mmm.", "In its magnetic order, a distortion strains the crystal by up to 0.5% and shifts atoms by up to 0.01 Å, which is averaged out in the structure that is given.", "Without a U, the gap in r²SCAN of a compound with moments on an open d shell can be several times too narrow."]}, "run_times": {"this_property": ["r²SCAN single point (12 atoms, 135 k-points, spin-polarised): 26 s on 4 vCPUs (Intel Xeon).", "NumPy and SciPy, dipolar sum over the spin density: 7 s on 4 vCPUs (Intel Xeon).", "r²SCAN single point with force-theorem magnetic anisotropy, continued from the converged state (12 atoms, 135 k-points, 1,080-point k-mesh for the non-self-consistent bands, spin-polarised): 6.7 min on 4 vCPUs (Intel Xeon).", "Together these used 29 vCPU-minutes."]}}